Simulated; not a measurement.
{"formula": "CaLa2YCo", "space_group": "P4/mmm", "property": "relaxed structure and formation energy", "method": {"name": "r²SCAN", "program": "dft", "known_error": "On alloys and other crystals with few anions or none in our tests, it missed measured formation enthalpies by 0.05 eV per atom and volumes by 1.5% on average. Its competing phases and elements may have used any of our builds. Put on one zero, their energies agreed within 0.13 meV per atom in nine of ten, but about one magnetic run in fifty ended in another state."}, "notes": ["A learned potential took the relaxation's first steps, and DFT finished it. No distortion of lower symmetry was looked for, except any that an order of spins or orbitals brings, so the crystal may be unstable against one.", "The hull is built from a list of measured and predicted phases of these elements, in the same method. Most of those were relaxed by a learned potential and then loosely by DFT, which in a few left the potential's cell as it was.", "In our tests the cohesive energies of 22 transition metals missed by 0.4 eV per atom on average, and a compound carries its elements' errors in proportion.", "The states at the Fermi level are averaged over about 0.1 eV.", "Our list of phases has no other structure of this formula, so none was compared.", "r²SCAN puts the magnetic metals Cr, Fe and Co too low in energy beside many of their compounds, so one that has been made can seem unstable, most of all where that element is among its competing phases. In our tests, the formation energies of CoSb, Co₂P, Zr₂Co, HfCo₂, FeGe, FeSi and Cr₃Si lay about 0.1 to 0.2 eV per atom above measured ones, but those of Pt's alloys with Cr or Fe (CrPt₃, FePt, FePt₃ and Fe₃Pt) lay about as far below."], "values": {"formation_energy_eV_per_atom": 0.025, "energy_above_hull_meV_per_atom": 73, "cohesive_energy_eV_per_atom": 3.73, "band_gap_eV": 0.0, "states_at_fermi_level_per_eV_per_atom": 1.24, "unenhanced_sommerfeld_coefficient_mJ_per_K2_per_mol_of_atoms": 2.93, "density_g_per_cm3": 4.68, "volume_Å3_per_atom": 33.06, "magnetic_order": "none", "dimensions_of_bonding": 3, "is_polar": false, "nearest_neighbours_Å": {"La–Co": 2.69, "Y–Co": 2.85, "Ca–Y": 3.81}, "neighbours": {"Ca": "4 Y at 3.81 Å and 8 La at 3.92 Å [cuboctahedron]", "La": "2 Co at 2.69 Å (180° apart), 4 La at 3.81 Å, 4 Ca at 3.92 Å and 4 Y at 3.92 Å", "Y": "2 Co at 2.85 Å (180° apart) and 4 Ca at 3.81 Å", "Co": "4 La at 2.69 Å and 2 Y at 2.85 Å"}, "lowest_mixture_of_other_formulas": [{"formula": "La4Co", "space_group": "I4_1/amd", "share_of_atoms": 0.5, "formation_energy_eV_per_atom": -0.05, "structure_is_from": "Alexandria"}, {"formula": "YCo", "space_group": "R-3m", "share_of_atoms": 0.2, "formation_energy_eV_per_atom": -0.116, "structure_is_from": "the Materials Project"}, {"formula": "Ca", "share_of_atoms": 0.2}, {"formula": "Y", "share_of_atoms": 0.1}], "energy_above_that_mixture_meV_per_atom": 73}, "structure": {"cell": {"a": 5.387, "c": 5.695}, "sites": [["Ca", "1a", 0, 0, 0], ["La", "2e", 0, 0.5, 0.5], ["Y", "1c", 0.5, 0.5, 0], ["Co", "1d", 0.5, 0.5, 0.5]], "relaxed_in": "r²SCAN", "before_relaxation": {"source": "a calculated one from the Alexandria database", "space_group": "P4/mmm", "cell": {"a": 5.429, "c": 5.619}, "sites": [["Ca", "1a", 0, 0, 0], ["La", "2e", 0, 0.5, 0.5], ["Y", "1c", 0.5, 0.5, 0], ["Co", "1d", 0.5, 0.5, 0.5]]}}, "notes_on_the_results": {"notes": ["The formation energy is relative to fcc Ca, double hcp La, hcp Y (ferromagnetic in r²SCAN, unlike the real metal; the moments lower that metal by about 40 meV per Y atom) and ferromagnetic fcc Co (lower in r²SCAN than its usual form).", "No lower state came from starting with parallel or opposed spins. The first, coarse run had moments, which died in the relaxation."]}, "run_times": {"relaxation_and_ground_state": ["The learned potential PET-OMat, first guess at the structure, which DFT may not use (5 atoms): 7 s on 4 vCPUs (Intel Xeon).", "r²SCAN single point, 10 runs (5 atoms): from 7 s (192 k-points, light settings) to 24 s (192 k-points, spin-polarised, light settings) on 4 vCPUs (AMD EPYC), summing to 2.5 min.", "r²SCAN relaxation, 2 runs (5 atoms, 250 k-points, spin-polarised, 5 steps): 12 to 16 s each on 16 vCPUs (AMD EPYC).", "r²SCAN single point with band energies (5 atoms, 250 k-points, bands at 128 k-points): 22 s on 4 vCPUs (AMD EPYC).", "Together these used 19 vCPU-minutes."]}}